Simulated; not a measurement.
{"formula": "CaSi(PO4)2", "space_group": "C2/m", "property": "band gap", "method": {"name": "HSE06, without phonons or spin–orbit coupling, but for the values that name the coupling", "program": "dft"}, "notes": ["HSE06's band edges were sought on its k-mesh, at points where the ground state's bands lie at or near their edges, and where its own levels pointed to a narrower gap. So a place that symmetry doesn't fix is usually taken from those bands, and is only rough.", "Coordinates of k are in the reciprocal axes of the conventional cell."], "structure": {"cell": {"a": 7.652, "b": 4.995, "c": 6.903, "beta": 93.08}, "sites": [["Ca", "2a", 0, 0, 0], ["Si", "2c", 0, 0, 0.5], ["P", "4i", 0.3628, 0, 0.7119], ["O", "4i", 0.2223, 0, 0.5475], ["O", "4i", 0.3015, 0, 0.9148], ["O", "8j", 0.0217, 0.2465, 0.313]], "relaxed_in": "r²SCAN", "starting_structure": "a calculated one from the Open Quantum Materials Database"}, "values": {"band_gap_eV": 7.55, "gap_type": "indirect", "valence_top_at": "zone-boundary point k = (1, 0, 0)", "conduction_bottom_at": "Γ", "least_direct_gap_eV": 7.86, "least_direct_gap_at": "near k = (0, 0, 0.07)", "band_gap_with_spin_orbit_eV": 7.55}, "ground_state": {"method": "r²SCAN", "program": "dft", "energy_above_hull_meV_per_atom": 17, "band_gap_eV": 6.39, "magnetic_order": "none"}, "notes_on_the_results": {"notes": ["Spin–orbit coupling doesn't change the gap in r²SCAN on this structure, and so is taken not to change HSE06's."], "on_the_method": {"known_error": "In our tests on 19 crystals other than halides to which it gave over 6 eV, HSE06 missed the measured gap, mostly an edge of absorption, by 0.65 eV on average, and was usually too narrow."}}, "run_times": {"this_property": ["HSE06 single point with band energies (12 atoms, 48 k-points, bands at 3 k-points): 14 s on 16 vCPUs (AMD EPYC).", "r²SCAN+SOC single point with band energies (12 atoms, 75 k-points, with a search for the band edges over many further k-points): 9 s on 16 vCPUs (AMD EPYC).", "Together these used 6.1 vCPU-minutes.", "Of these, the runs added for a study of the band edges with spin–orbit coupling (methods run: r²SCAN+SOC) used 2.4 vCPU-minutes.", "A calculation may also rest on runs that weren't added for it."]}}